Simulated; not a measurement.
{"formula": "WNi9Al2", "space_group": "P4/mmm", "property": "plasma frequency and Fermi velocity", "method": {"name": "r²SCAN", "program": "The DFT code and BoltzTraP2 26.3.1", "known_error": "In our tests on 28 metals, its plasma frequencies missed the measured ones by 13% in the median and were mostly too high, most of all in the magnets Fe and FeSn, at 1.7 and 2.6 times the measured."}, "notes": ["BoltzTraP2 interpolated the bands from 945 irreducible k-points. The sums over the Fermi surface are at 300 K, without spin–orbit coupling. The plasma frequency is Drude's, unscreened. All electrons are taken to have one mean free path λ, which isn't calculated. Correlations that make electrons heavier are left out."], "structure": {"cell": {"a": 3.561, "c": 10.563}, "sites": [["W", "1a", 0, 0, 0], ["Ni", "1c", 0.5, 0.5, 0], ["Ni", "2e", 0, 0.5, 0.5], ["Ni", "2h", 0.5, 0.5, 0.3341], ["Ni", "4i", 0, 0.5, 0.1668], ["Al", "2g", 0, 0, 0.3399]], "relaxed_in": "r²SCAN", "starting_structure": "a calculated one, made by putting other elements into a structure from the Materials Project or the Crystallography Open Database and relaxing it with the learned potential PET-OMat"}, "values": {"plasma_frequency_eV": 2.29, "rms_fermi_velocity_1e5_m_per_s": 3.3, "resistivity_times_mean_free_path_1e-16_ohm_m2": 35.4, "lowest_plasma_frequency_eV": 1.57, "highest_plasma_frequency_eV": 2.57, "resistivity_times_mean_free_path_along_best_axis_1e-16_ohm_m2": 28.3, "resistivity_times_mean_free_path_along_worst_axis_1e-16_ohm_m2": 70.3}, "ground_state": {"method": "r²SCAN", "program": "dft", "energy_above_hull_meV_per_atom": 0, "magnetic_order": "none"}, "notes_on_the_results": {"notes": ["The plasma frequency is 2.57 eV in the ab plane and 1.57 along c, with a root mean square of 2.29. On their own k-mesh, these sums have 0.20 states per eV and atom at the Fermi level.", "The resistivity times λ is 28.3 × 10⁻¹⁶ Ω m² in the ab plane and 70.3 along c, with a harmonic mean of 35.4."]}, "run_times": {"this_property": ["r²SCAN single point with band energies (12 atoms, 324 k-points, bands at 60 k-points): 17 s on 4 vCPUs (AMD EPYC).", "r²SCAN single point with band energies, 7 runs (12 atoms, 324 k-points): from 8 s (bands at 164 k-points) to 18 s (bands at 320 k-points) on 16 vCPUs (AMD EPYC), summing to 88 s.", "BoltzTraP2, band interpolation and Boltzmann transport, 4 runs (12 atoms, 11 bands): from 3 s (60 irreducible k-points) to 12 s (945 irreducible k-points) on 4 vCPUs (Intel Xeon), summing to 23 s.", "Together these used 26 vCPU-minutes."]}}